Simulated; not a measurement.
{"formula": "Ca2Rh3Ir2B4", "space_group": "Fmmm", "property": "Bader charges", "method": {"name": "r²SCAN, with Bader's analysis of the density", "program": "our DFT code", "known_error": "In our tests on over 100 crystals, our DFT code's and VASP's mean charges of an element differed by 0.01 e in the median, and by about 0.3 e at most, in perchlorates, where our DFT code's match a calculation with all the electrons."}, "notes": ["A Bader charge is not an oxidation state: in a salt it's usually smaller, and in an alloy it also counts how the atoms share the space.", "Our own script averages the atoms' charges, and gives any maximum of the density on a bond between two like atoms of a non-metal or metalloid to those atoms.", "Electrons between the atoms, as in an electride, count as an atom's unless the density has a maximum there.", "The values leave out spin–orbit coupling."], "values": {"mean_charges_e": {"Ca": 1.43, "Rh": -0.5, "Ir": -0.58, "B": -0.05}, "mean_basin_volumes_Å3": {"Ca": 12.8, "Rh": 17.7, "Ir": 18.5, "B": 8.8}}, "structure": {"cell": {"a": 5.516, "b": 9.763, "c": 11.229}, "sites": [["Ca", "8i", 0, 0, 0.3586], ["Rh", "4a", 0, 0, 0], ["Rh", "8f", 0.25, 0.25, 0.25], ["Ir", "8e", 0.25, 0.25, 0], ["B", "16m", 0, 0.1632, 0.1294]], "relaxed_in": "r²SCAN", "starting_structure": "a calculated one from the Open Quantum Materials Database"}, "ground_state": {"method": "r²SCAN", "program": "our DFT code", "energy_above_hull_meV_per_atom": 52, "magnetic_order": "none"}, "run_times": {"this_property": ["Our DFT code, r²SCAN single point with Bader charges (11 atoms, 675 k-points): 21 s on 16 vCPUs (Intel Xeon)."]}}